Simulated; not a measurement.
{"formula": "ZrH2", "space_group": "Fm-3m", "property": "Bader charges", "method": {"name": "r²SCAN, with Bader's analysis of the density", "program": "our DFT code", "known_error": "In our tests on over 100 crystals, our DFT code's and VASP's mean charges of an element differed by 0.01 e in the median, and by about 0.3 e at most, in perchlorates, where our DFT code's match a calculation with all the electrons."}, "notes": ["A Bader charge is not an oxidation state: in a salt it's usually smaller, and in an alloy it also counts how the atoms share the space.", "Our own script averages the atoms' charges, and gives any maximum of the density on a bond between two like atoms of a non-metal or metalloid to those atoms.", "Electrons between the atoms, as in an electride, count as an atom's unless the density has a maximum there.", "The remaining notes are on the crystal's structure and ground state.", "A real form can lie above another if it is made at high pressure or temperature. DFT can also misrank two forms, as r²SCAN puts rutile above anatase, and hcp Co above bcc."], "values": {"mean_charges_e": {"Zr": 1.62, "H": -0.81}, "mean_basin_volumes_Å3": {"Zr": 14.2, "H": 6.7}}, "structure": {"cell": {"a": 4.799}, "sites": [["Zr", "4a", 0, 0, 0], ["H", "8c", 0.25, 0.25, 0.25]], "relaxed_in": "r²SCAN", "starting_structure": "a calculated one from the Materials Project"}, "ground_state": {"method": "r²SCAN", "program": "our DFT code", "energy_above_hull_meV_per_atom": 10, "magnetic_order": "none"}, "notes_on_the_results": {"notes": ["The remaining notes are on the crystal's structure and ground state.", "The crystal lies 10 meV per atom above another structure of this formula, a measured one (COD 1521837) in space group I4/mmm."]}, "run_times": {"this_property": ["Our DFT code, r²SCAN single point with Bader charges (3 atoms, 20×20×20 k-mesh): 3 s on 4 vCPUs (AMD EPYC)."]}}